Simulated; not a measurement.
{"title": "Electromigration barriers: the Ti vacancy on TiSi2(001)", "crystal": {"formula": "TiSi2", "structure": "C49", "space group": "Cmcm (63)", "r²SCAN conventional cell's edges in Å, and its angles": [3.527, 13.514, 3.565, 90.0, 90.0, 90.0]}, "face": "An ideal cut, bare and relaxed, with no search for a reconstruction or segregation. It has Si and Ti outermost.", "method": "Plane-wave PAW DFT, in a periodic slab of 216 atoms, 9.0 Å thick, with its lowest layers held, about 15 Å of vacuum and a dipole correction, at the perfect crystal's lattice at 0 K, with no spin–orbit coupling or zero-point energy. The learned potential PET-MAD proposed the starting structures, and gives none of the values. Structures and vibrations are r²SCAN's, without spin, with 0.25 eV of Gaussian smearing and k-points about 0.18 Å⁻¹ apart. Energies are single points on an interpolated mesh that is twice as fine, extrapolated from 0.15 eV of smearing to none, each with a search for lower electronic and magnetic states at 0.30 Å⁻¹. PBEsol and RPBE take those structures, scaled to their own volumes of the crystal. The smooth cutoff's middle is 360 eV in r²SCAN and 360 eV in the others. In our usual cell, of 90 sites, the defect came too near its own image, so the whole search was repeated in this wider one. Forms or routes that had seemed lower in a narrower cell were then tried in this one by DFT, where they fitted. The runs below include every cell's, and our tests of size began from the usual cells. The chemical potentials come from a bulk cell of 108 sites. The vibrations of the saddle of hop 20, the saddle of hop 23, the saddle of hop 24, the saddle of hop 25 and the saddle of hop 27 were run separately, in 161 minutes on an H100, and aren't among its listed runs.", "lab_check": "This method missed its lab check. The main method differed from 11 measured barriers of a metal's own adatom, on faces of Al, Cu, Ir, Rh and W, by 22% on average (9 too high), and gave no value for 1 more. Our limit for passing is 20%. Vacancies, formation energies and compounds' faces are unchecked.", "our_tests": "In r²SCAN, on pure metals, larger slabs moved 47 defects' easiest barriers on average by 5% of their mean size (0.29 eV at most, and 8 by over 10%), their formation energies by 10% (0.22 eV, and 22), and 39 activation energies by 4% (0.28 eV, and 7). Denser k-points moved barriers and activation energies by under 1% on average, and δD's prefactor by up to twofold. Compounds' faces weren't tested so. A search can miss a lower form or route. ", "about": "As this defect travels it carries 1 Ti atom the other way. A migration barrier is the highest saddle of the lowest route found on which the defect advances without end, over the lowest form that has the same atoms, which needn't lie on that route. How much it carries depends on its number too, so the activation energy adds its formation energy, with atoms taken from or given to the bulk. That is an effective energy at 300 °C, with the chemical potentials that the bulk's single defects set at the exact composition. δD is its number per area in equilibrium, with its vibrations' entropy, times its diffusion coefficient and an atom's volume, on a terrace with no steps or thermal expansion. Neither δD nor the activation energy is given where it forms for under 0.15 eV in this slab, since a face with so cheap a defect wouldn't stay as it was cut. Rates are from classical harmonic transition-state theory, with the forms in equilibrium with each other, and are poor for barriers under about 0.15 eV. All methods use r²SCAN's vibrations of all the free atoms, in which any mode under 1.0 THz counts as that, but for a saddle's unstable one. Diffusion is that of a walk on the listed hops. A hop with no prefactor of its own takes that of r²SCAN's limiting one, and a form with no vibrations of its own takes the entropy of r²SCAN's lowest. The walk's count of parallel paths can be threefold off. The temperatures stand for a working chip, an accelerated test and the hottest step in making its wiring, at zero pressure. The current's force isn't calculated here. Lengths are in Å, volumes in Å³, charges in e and moments in μB. Bader charges are rough, and are left out where the program found their basins unstable. In r²SCAN the Ti vacancy on (001) rests at 0 K as Si vacancy, Ti vacancy and Si adatom, which is 0.43 eV lower, and its barrier counts from there.", "search": {"about": "The potential tried hops of near atoms of either element into an empty site, and of two in a chain where one alone fell back. The defect had to stay within about 5 Å across, with at most three further misplaced atoms or empty sites, and no deeper than 1.6 Å. That width left out its displaced neighbours. A second search, from another seed, went on from the first. It sought no saddle over 7 eV. r²SCAN screened the likely hops by single points, and refined the lowest routes by climbing-image elastic bands.", "on the potential": {"forms": 9, "elastic bands": 76}, "in r²SCAN": {"single points": 14, "relaxations": 28, "elastic bands": 32}}, "effective formation energy of its lowest form, eV": {"r²SCAN": 0.13, "PBEsol": 0.47, "RPBE": 0.13, "spread": "0.35 eV, or 143% of their mean size"}, "supercell": [[10.5808, 13.514, 0.0], [-10.5808, 13.514, 0.0], [0.0, 0.0, 24.0]], "top layers of the clean face, in r²SCAN": {"Si": {"mean Bader charge": -0.56}, "Ti": {"mean Bader charge": 1.29}}, "forms, with energies over each method's lowest": [{"form": 1, "energy, eV": {"r²SCAN": 0.0, "PBEsol": 0.0, "RPBE": 0.0}, "in r²SCAN": {"parts": [{"part": "Si vacancy", "site's depth under the top": 0.0, "neighbours": {"Si": "1 at 2.19", "Ti": "1 at 2.70, 1 at 2.72, 1 at 2.75"}, "neighbours in the perfect cell": {"Si": "1 at 2.35", "Ti": "2 at 2.65, 2 at 2.68"}, "neighbours' mean Bader charges": {"Si": -0.76, "Ti": 1.28}}, {"part": "Ti vacancy", "site's depth under the top": 0.2, "neighbours": {"Si": "1 at 2.32, 1 at 2.34, 1 at 2.45, 1 at 2.54, 1 at 2.58, 1 at 2.72, 1 at 4.64"}, "neighbours in the perfect cell": {"Si": "2 at 2.52, 1 at 2.59, 2 at 2.65, 2 at 2.67"}, "neighbours' mean Bader charges": {"Si": -0.42}}, {"part": "Si adatom", "height over the top": 1.03, "straight beneath": "Ti, 2.9 down", "neighbours": {"Si": "2 at 2.34, 1 at 2.37", "Ti": "1 at 2.91"}, "Bader charge": -0.07}], "the parts' distances from each other": [2.65, 5.43, 4.64], "structure": {"elements, in order": "Si72Ti36Si72Ti35", "positions": [[-5.2904, 14.3023, 6.5], [-3.5269, 16.8885, 6.5], [-3.5269, 19.4827, 8.2826], [-5.2904, 16.8964, 8.2826], [-5.2904, 14.3023, 10.0652], [-3.5269, 16.8885, 10.0652], [-3.5269, 7.5453, 6.5], [-1.7635, 10.1315, 6.5], [-1.7635, 12.7257, 8.2826], [-3.5269, 10.1394, 8.2826], [-3.5269, 7.5453, 10.0652], [-1.7635, 10.1315, 10.0652], [-1.7635, 14.3023, 6.5], [0.0, 16.8885, 6.5], [0.0, 19.4827, 8.2826], [-1.7635, 16.8964, 8.2826], [-1.7635, 14.3023, 10.0652], [0.0, 16.8885, 10.0652], [0.0, 21.0593, 6.5], [1.7635, 23.6455, 6.5], [-8.8173, 12.7257, 8.2826], [0.0, 23.6534, 8.2826], [0.0, 21.0593, 10.0652], [1.7635, 23.6455, 10.0652], [0.0, 7.5453, 6.5], [1.7635, 10.1315, 6.5], [1.7635, 12.7257, 8.2826], [0.0, 10.1394, 8.2826], [0.0, 7.5453, 10.0652], [1.7635, 10.1315, 10.0652], [1.7635, 14.3023, 6.5], [3.5269, 16.8885, 6.5], [3.5269, 19.4827, 8.2826], [1.7635, 16.8964, 8.2826], [1.7635, 14.3023, 10.0652], [3.5269, 16.8885, 10.0652], [3.5269, 21.0593, 6.5], [-5.2904, 10.1315, 6.5], [-5.2904, 12.7257, 8.2826], [-7.0539, 10.1394, 8.2826], [3.5269, 21.0593, 10.0652], [-5.2904, 10.1315, 10.0652], [-8.8173, 14.3023, 6.5], [-7.0539, 16.8885, 6.5], [3.5269, 5.9687, 8.2826], [1.7635, 3.3824, 8.2826], [-8.8173, 14.3023, 10.0652], [-7.0539, 16.8885, 10.0652], [3.5269, 7.5453, 6.5], [5.2904, 10.1315, 6.5], [5.2904, 12.7257, 8.2826], [3.5269, 10.1394, 8.2826], [3.5269, 7.5453, 10.0652], [5.2904, 10.1315, 10.0652], [5.2904, 14.3023, 6.5], [7.0539, 16.8885, 6.5], [-3.5269, 5.9687, 8.2826], [5.2904, 16.8964, 8.2826], [5.2904, 14.3023, 10.0652], [7.0539, 16.8885, 10.0652], [-3.5269, 21.0593, 6.5], [-1.7635, 23.6455, 6.5], [8.8173, 12.7257, 8.2826], [7.0539, 10.1394, 8.2826], [-3.5269, 21.0593, 10.0652], [-1.7635, 23.6455, 10.0652], [8.8173, 14.3023, 6.5], [0.0, 3.3745, 6.5], [0.0, 5.9687, 8.2826], [-1.7635, 3.3824, 8.2826], [8.8173, 14.3023, 10.0652], [0.0, 3.3745, 10.0652], [-5.2904, 18.8766, 6.5], [-3.5269, 14.9083, 8.2826], [-5.2904, 18.8766, 10.0652], [-3.5269, 12.1196, 6.5], [-1.7635, 8.1513, 8.2826], [-3.5269, 12.1196, 10.0652], [-1.7635, 18.8766, 6.5], [0.0, 14.9083, 8.2826], [-1.7635, 18.8766, 10.0652], [0.0, 25.6336, 6.5], [1.7635, 21.6653, 8.2826], [0.0, 25.6336, 10.0652], [0.0, 12.1196, 6.5], [1.7635, 8.1513, 8.2826], [0.0, 12.1196, 10.0652], [1.7635, 18.8766, 6.5], [3.5269, 14.9083, 8.2826], [1.7635, 18.8766, 10.0652], [-7.0539, 12.1196, 6.5], [-5.2904, 8.1513, 8.2826], [-7.0539, 12.1196, 10.0652], [1.7635, 5.3626, 6.5], [-7.0539, 14.9083, 8.2826], [1.7635, 5.3626, 10.0652], [3.5269, 12.1196, 6.5], [5.2904, 8.1513, 8.2826], [3.5269, 12.1196, 10.0652], [5.2904, 18.8766, 6.5], [7.0539, 14.9083, 8.2826], [5.2904, 18.8766, 10.0652], [7.0539, 12.1196, 6.5], [-1.7635, 21.6653, 8.2826], [7.0539, 12.1196, 10.0652], [-1.7635, 5.3626, 6.5], [0.0, 1.3943, 8.2826], [-1.7635, 5.3626, 10.0652], [-3.5264, 19.4757, 11.8524], [-5.2848, 16.9091, 11.8576], [-5.2843, 14.2682, 13.6301], [-3.5258, 16.9013, 13.7028], [-3.5247, 19.6752, 15.5228], [-5.2909, 16.8815, 15.3962], [-1.7623, 12.6986, 11.8557], [-3.5191, 10.1503, 11.8535], [-3.4035, 7.722, 13.7429], [-1.7825, 10.0183, 13.7727], [-1.7758, 12.9364, 15.5286], [-3.6389, 10.0945, 15.3971], [-0.0021, 19.4785, 11.8536], [-1.7631, 16.9095, 11.8601], [-1.7661, 14.2834, 13.6178], [-0.0002, 16.8976, 13.7046], [-0.0263, 19.6836, 15.5301], [-1.763, 16.8853, 15.398], [-8.8165, 12.7272, 11.852], [-0.0019, 23.6688, 11.8561], [-0.0066, 21.0477, 13.6217], [1.7542, 23.6721, 13.6938], [-8.8111, 12.9099, 15.5242], [-0.016, 23.6737, 15.3911], [1.7513, 12.7061, 11.8521], [-0.0126, 10.1402, 11.8716], [-0.0758, 7.5292, 13.8165], [1.7769, 10.1412, 13.6685], [1.7422, 12.8761, 15.5176], [0.0599, 9.9598, 15.3675], [3.5219, 19.4836, 11.8573], [1.762, 16.91, 11.86], [1.749, 14.2627, 13.6245], [3.5145, 16.8965, 13.6984], [3.3671, 19.7097, 15.5624], [1.7605, 16.8745, 15.4088], [-5.2854, 12.7133, 11.8539], [-7.0599, 10.1527, 11.8495], [3.5385, 21.0687, 13.6204], [-5.3081, 10.1306, 13.6641], [-5.2725, 12.8896, 15.5326], [-7.0575, 10.1314, 15.3863], [3.5353, 5.9562, 11.8405], [1.7618, 3.4093, 11.8642], [-8.812, 14.2909, 13.6265], [-7.0454, 16.8969, 13.6897], [3.4951, 6.1384, 15.5068], [1.812, 3.3657, 15.3933], [5.2925, 12.7161, 11.8446], [3.5312, 10.1516, 11.8473], [3.544, 7.5246, 13.5981], [5.3012, 10.1466, 13.6896], [5.2902, 12.8797, 15.5329], [3.543, 10.152, 15.3729], [-3.5369, 6.0607, 11.8995], [5.2885, 16.9172, 11.8581], [5.2925, 14.2512, 13.632], [7.0516, 16.9096, 13.6906], [-3.3649, 6.1712, 15.4817], [5.2904, 16.7898, 15.4123], [8.8209, 12.7228, 11.8495], [7.0567, 10.1568, 11.8543], [-3.5272, 21.0433, 13.6193], [-1.77, 23.6668, 13.6944], [8.8422, 12.891, 15.5185], [7.0469, 10.1402, 15.3986], [0.0075, 6.055, 11.9026], [-1.7602, 3.4095, 11.8637], [8.8308, 14.2878, 13.6252], [0.0025, 3.4365, 13.7697], [-1.7902, 3.3517, 15.3946], [-5.268, 5.3539, 16.5603], [-3.5273, 14.897, 11.8477], [-5.2941, 18.9079, 13.6674], [-3.5253, 14.8851, 15.3208], [-1.7558, 8.135, 11.8442], [-3.5131, 12.1214, 13.6721], [-0.0012, 14.8989, 11.8471], [-1.7661, 18.9141, 13.6602], [-0.0084, 14.8747, 15.3209], [1.7677, 21.6567, 11.8482], [0.0024, 25.6745, 13.6505], [1.7421, 21.6698, 15.3142], [1.7575, 8.1386, 11.848], [-0.0213, 12.1177, 13.6809], [1.8725, 8.1599, 15.2918], [3.5278, 14.9029, 11.8539], [1.7555, 18.906, 13.6634], [3.5022, 14.8507, 15.3185], [-5.2875, 8.1424, 11.8368], [-7.0578, 12.1587, 13.652], [-5.3054, 8.1194, 15.3415], [-7.0516, 14.9014, 11.845], [1.7818, 5.4162, 13.6365], [-7.0429, 14.8804, 15.3228], [5.2919, 8.1417, 11.8392], [3.5308, 12.159, 13.6455], [5.2926, 8.1266, 15.3058], [7.0529, 14.9045, 11.8539], [5.2902, 18.9099, 13.6503], [7.0731, 14.8577, 15.3214], [-1.7651, 21.6607, 11.8438], [7.0576, 12.1586, 13.6541], [-1.7722, 21.6537, 15.3194], [0.0023, 1.3974, 11.8521], [-1.7947, 5.3977, 13.6361], [0.0103, 1.3704, 15.3304]]}}}, {"form": 2, "energy, eV": {"r²SCAN": 0.41, "PBEsol": 0.44, "RPBE": 0.38}, "in r²SCAN": {"parts": [{"part": "Si vacancy", "site's depth under the top": 0.1}, {"part": "Ti vacancy", "site's depth under the top": 0.2}, {"part": "Si adatom", "height over the top": 0.2, "straight beneath": "no atom", "neighbours": {"Si": "1 at 2.30, 1 at 2.33, 1 at 2.39"}}], "the parts' distances from each other": [2.67, 2.07, 2.65], "other atoms far off any site, with that distance": [["Si", 1.0]]}}, {"form": 3, "energy, eV": {"r²SCAN": 0.43, "PBEsol": 0.38, "RPBE": 0.4}, "in r²SCAN": {"parts": [{"part": "Ti vacancy", "site's depth under the top": 0.2}], "other atoms far off any site, with that distance": [["Si", 1.86]]}}, {"form": 4, "energy, eV": {"r²SCAN": 0.44, "PBEsol": 0.6, "RPBE": 0.42}, "in r²SCAN": {"parts": [{"part": "Si vacancy", "site's depth under the top": 0.1}, {"part": "Ti vacancy", "site's depth under the top": 0.2}, {"part": "Si adatom", "height over the top": 0.2, "straight beneath": "no atom", "neighbours": {"Si": "1 at 2.30, 1 at 2.33, 1 at 2.39"}}], "the parts' distances from each other": [2.67, 2.05, 2.65], "other atoms far off any site, with that distance": [["Si", 1.83], ["Si", 0.95]]}}, {"form": 5, "energy, eV": {"r²SCAN": 0.44, "PBEsol": 0.56, "RPBE": 0.42}, "in r²SCAN": {"parts": [{"part": "Ti vacancy", "site's depth under the top": 0.2}], "other atoms far off any site, with that distance": [["Si", 1.87], ["Si", 1.87]]}}, {"form": 6, "energy, eV": {"r²SCAN": 0.51, "PBEsol": 0.69, "RPBE": 0.51}, "in r²SCAN": {"parts": [{"part": "Si vacancy", "site's depth under the top": 0.1}, {"part": "Ti vacancy", "site's depth under the top": 0.2}, {"part": "Si adatom", "height over the top": 0.21, "straight beneath": "no atom", "neighbours": {"Si": "1 at 2.32, 1 at 2.35, 1 at 2.41", "Ti": "1 at 2.72, 1 at 2.92"}}], "the parts' distances from each other": [2.67, 2.1, 4.57], "other atoms far off any site, with that distance": [["Si", 1.87], ["Si", 1.03]]}}, {"form": 7, "energy, eV": {"r²SCAN": 0.63, "PBEsol": 0.36, "RPBE": 0.53}, "in r²SCAN": {"parts": [{"part": "Ti vacancy", "site's depth under the top": 0.2}]}}, {"form": 8, "energy, eV": {"r²SCAN": 0.64, "PBEsol": 0.6, "RPBE": 0.59}, "in r²SCAN": {"parts": [{"part": "Si vacancy", "site's depth under the top": 0.1}, {"part": "Ti vacancy", "site's depth under the top": 0.2}, {"part": "Si adatom", "height over the top": 0.21, "straight beneath": "no atom", "neighbours": {"Si": "1 at 2.32, 1 at 2.35, 1 at 2.41", "Ti": "1 at 2.71, 1 at 2.93"}}], "the parts' distances from each other": [2.67, 2.08, 4.56], "other atoms far off any site, with that distance": [["Si", 1.0]]}}, {"form": 9, "energy, eV": {"r²SCAN": 0.68, "PBEsol": 0.81, "RPBE": 0.65}, "in r²SCAN": {"parts": [{"part": "Si vacancy", "site's depth under the top": 0.1}, {"part": "Ti vacancy", "site's depth under the top": 0.2}, {"part": "Si adatom", "height over the top": 0.23, "straight beneath": "no atom", "neighbours": {"Si": "1 at 2.33, 1 at 2.36, 1 at 2.41", "Ti": "1 at 2.76"}}], "the parts' distances from each other": [2.67, 2.07, 4.54], "other atoms far off any site, with that distance": [["Si", 1.91], ["Si", 1.01]]}}, {"form": 10, "energy, eV": {"r²SCAN": 0.71, "PBEsol": 0.83, "RPBE": 0.67}, "in r²SCAN": {"parts": [{"part": "Si vacancy", "site's depth under the top": 0.1}, {"part": "Ti vacancy", "site's depth under the top": 0.2}, {"part": "Si adatom", "height over the top": 0.2, "straight beneath": "no atom", "neighbours": {"Si": "1 at 2.30, 1 at 2.33, 1 at 2.39"}}], "the parts' distances from each other": [2.67, 2.05, 2.66], "other atoms far off any site, with that distance": [["Si", 1.17], ["Si", 0.97]]}}, {"form": 11, "energy, eV": {"r²SCAN": 0.73, "PBEsol": 0.67, "RPBE": 0.65}, "in r²SCAN": {"parts": [{"part": "Ti vacancy", "site's depth under the top": 0.2}], "other atoms far off any site, with that distance": [["Si", 1.67]]}}, {"form": 12, "energy, eV": {"r²SCAN": 0.74, "PBEsol": 1.05, "RPBE": 0.71}, "in r²SCAN": {"parts": [{"part": "Si vacancy", "site's depth under the top": 0.1}, {"part": "Ti vacancy", "site's depth under the top": 0.2}, {"part": "Si adatom", "height over the top": 0.23, "straight beneath": "no atom", "neighbours": {"Si": "1 at 2.33, 1 at 2.35, 1 at 2.41", "Ti": "1 at 2.76"}}], "the parts' distances from each other": [2.67, 2.07, 4.54], "other atoms far off any site, with that distance": [["Si", 1.91], ["Si", 1.87], ["Si", 1.01]]}}, {"form": 13, "energy, eV": {"r²SCAN": 1.3, "PBEsol": 1.42, "RPBE": 1.28}, "in r²SCAN": {"parts": [{"part": "Si vacancy", "site's depth under the top": 0.0}, {"part": "Ti vacancy", "site's depth under the top": 0.2}, {"part": "Si on Ti's site", "site's depth under the top": 0.2}, {"part": "Ti adatom", "height over the top": 0.33, "straight beneath": "no atom", "neighbours": {"Si": "1 at 2.42, 1 at 2.52, 1 at 2.64, 1 at 2.66, 1 at 2.87", "Ti": "1 at 2.98"}, "moment": 0.81}], "dumbbell": "Ti and Si share Si's site, 2.87 Å apart.", "the parts' distances from each other, from an antisite's lattice site": [2.65, 2.65, 4.56, 3.53, 3.89, 2.51], "other atoms far off any site, with that distance": [["Si", 1.75], ["Si", 0.72], ["Si", 0.63]]}}, {"form": 14, "energy, eV": {"r²SCAN": 1.34, "PBEsol": 1.35, "RPBE": 1.24}, "in r²SCAN": {"parts": [{"part": "Si vacancy", "site's depth under the top": 0.0}, {"part": "Ti vacancy", "site's depth under the top": 0.2}, {"part": "Si on Ti's site", "site's depth under the top": 0.2}, {"part": "Ti on Si's site", "site's depth under the top": 0.1}, {"part": "Si adatom", "height over the top": 0.2, "straight beneath": "no atom", "neighbours": {"Si": "1 at 2.32, 1 at 2.35, 1 at 2.48", "Ti": "1 at 2.81, 1 at 2.97"}}], "dumbbell": "Si and Ti share Si's site, 2.81 Å apart.", "the parts' distances from each other, from an antisite's lattice site": [2.65, 2.65, 3.98, 4.89, 3.53, 2.67, 2.65, 2.67, 4.33, 1.81], "other atoms far off any site, with that distance": [["Ti", 1.31], ["Si", 1.15], ["Si", 0.78], ["Si", 0.76]]}}, {"form": 15, "energy, eV": {"r²SCAN": 1.35, "PBEsol": 1.55, "RPBE": 1.3}, "in r²SCAN": {"parts": [{"part": "Si vacancy", "site's depth under the top": 0.0}, {"part": "Ti vacancy", "site's depth under the top": 0.2}, {"part": "Si on Ti's site", "site's depth under the top": 0.2}, {"part": "Ti adatom", "height over the top": 0.38, "straight beneath": "Si, 2.4 down", "neighbours": {"Si": "1 at 2.45, 1 at 2.51, 1 at 2.59, 1 at 2.62, 1 at 2.71", "Ti": "1 at 3.10"}}], "dumbbell": "Ti and Si share Si's site, 2.71 Å apart.", "the parts' distances from each other, from an antisite's lattice site": [2.65, 2.65, 4.62, 3.53, 4.07, 2.48], "other atoms far off any site, with that distance": [["Si", 1.75], ["Si", 1.43], ["Si", 0.78]]}}, {"form": 16, "energy, eV": {"r²SCAN": 1.35, "PBEsol": 1.39, "RPBE": 1.29}, "in r²SCAN": {"parts": [{"part": "Si vacancy", "site's depth under the top": 0.0}, {"part": "Ti vacancy", "site's depth under the top": 0.2}, {"part": "Si on Ti's site", "site's depth under the top": 0.2}, {"part": "Ti adatom", "height over the top": 0.38, "straight beneath": "Si, 2.4 down", "neighbours": {"Si": "1 at 2.43, 1 at 2.54, 2 at 2.62, 1 at 2.73", "Ti": "1 at 3.14"}}], "dumbbell": "Ti and Si share Si's site, 2.73 Å apart.", "the parts' distances from each other, from an antisite's lattice site": [2.65, 2.65, 4.58, 3.53, 4.06, 2.43], "other atoms far off any site, with that distance": [["Si", 1.42], ["Si", 0.82]]}}, {"form": 17, "energy, eV": {"r²SCAN": 1.81, "PBEsol": 1.96, "RPBE": 1.68}, "in r²SCAN": {"parts": [{"part": "Ti vacancy", "site's depth under the top": 0.2}, {"part": "Ti vacancy", "site's depth under the top": 0.2}, {"part": "Ti on Si's site", "site's depth under the top": 0.1, "moment": 0.7}, {"part": "Si adatom", "height over the top": 0.21, "straight beneath": "no atom", "neighbours": {"Si": "1 at 2.32, 1 at 2.35, 1 at 2.46", "Ti": "1 at 2.76"}}], "dumbbell": "Si and Ti share Si's site, 2.76 Å apart.", "the parts' distances from each other, from an antisite's lattice site": [3.53, 2.67, 2.67, 2.67, 4.41, 1.89], "other atoms far off any site, with that distance": [["Si", 1.88], ["Ti", 1.23], ["Si", 0.85]]}}, {"form": 18, "energy, eV": {"r²SCAN": 1.85, "PBEsol": 1.88, "RPBE": 1.73}, "in r²SCAN": {"parts": [{"part": "Ti vacancy", "site's depth under the top": 0.2}, {"part": "Ti vacancy", "site's depth under the top": 0.2}, {"part": "Ti on Si's site", "site's depth under the top": 0.0, "moment": 0.61}, {"part": "Si adatom", "height over the top": 0.75, "straight beneath": "Ti, 2.7 down", "neighbours": {"Si": "2 at 2.34", "Ti": "1 at 2.57, 1 at 2.67"}}], "the parts' distances from each other, from an antisite's lattice site": [3.53, 2.65, 2.83, 2.65, 4.31, 1.81], "other atoms far off any site, with that distance": [["Ti", 0.97], ["Si", 0.93]]}}, {"form": 19, "energy, eV": {"r²SCAN": 1.94, "PBEsol": 2.12, "RPBE": 1.81}, "in r²SCAN": {"parts": [{"part": "Ti vacancy", "site's depth under the top": 0.2}, {"part": "Ti vacancy", "site's depth under the top": 0.2}, {"part": "Ti on Si's site", "site's depth under the top": 0.1, "moment": 0.64}, {"part": "Si adatom", "height over the top": 0.21, "straight beneath": "no atom", "neighbours": {"Si": "1 at 2.32, 1 at 2.34, 1 at 2.45", "Ti": "1 at 2.76"}}], "the parts' distances from each other, from an antisite's lattice site": [3.53, 2.67, 2.65, 2.67, 4.42, 1.91], "other atoms far off any site, with that distance": [["Si", 1.91], ["Si", 1.46], ["Ti", 1.18], ["Si", 0.87]]}}, {"form": 20, "energy, eV": {"r²SCAN": 1.98, "PBEsol": 1.98, "RPBE": 1.84}, "in r²SCAN": {"parts": [{"part": "Ti vacancy", "site's depth under the top": 0.2}, {"part": "Ti vacancy", "site's depth under the top": 0.2}, {"part": "Ti on Si's site", "site's depth under the top": 0.1, "moment": 0.7}, {"part": "Si adatom", "height over the top": 0.21, "straight beneath": "no atom", "neighbours": {"Si": "1 at 2.32, 1 at 2.34, 1 at 2.46", "Ti": "1 at 2.76"}}], "the parts' distances from each other, from an antisite's lattice site": [3.53, 2.67, 2.66, 2.67, 4.43, 1.91], "other atoms far off any site, with that distance": [["Si", 1.58], ["Ti", 1.2], ["Si", 0.88]]}}, {"form": 21, "energy, eV": {"r²SCAN": 2.01, "PBEsol": 2.13, "RPBE": 1.82}, "in r²SCAN": {"parts": [{"part": "Ti vacancy", "site's depth under the top": 0.2}, {"part": "Ti vacancy", "site's depth under the top": 0.2}, {"part": "Ti on Si's site", "site's depth under the top": 0.1}, {"part": "Si adatom", "height over the top": 0.2, "straight beneath": "no atom", "neighbours": {"Si": "1 at 2.32, 1 at 2.36, 1 at 2.41", "Ti": "1 at 2.59"}}], "the parts' distances from each other, from an antisite's lattice site": [3.53, 2.67, 2.72, 2.67, 4.57, 2.05], "other atoms far off any site, with that distance": [["Si", 1.44], ["Ti", 1.04], ["Si", 0.97], ["Si", 0.63]]}}, {"form": 22, "energy, eV": {"r²SCAN": 2.04, "PBEsol": 2.27, "RPBE": 1.94}, "in r²SCAN": {"parts": [{"part": "Ti vacancy", "site's depth under the top": 0.2}, {"part": "Ti vacancy", "site's depth under the top": 0.2}, {"part": "Ti on Si's site", "site's depth under the top": 0.1, "moment": 0.74}, {"part": "Si adatom", "height over the top": 0.25, "straight beneath": "no atom", "neighbours": {"Si": "2 at 2.35, 1 at 2.44", "Ti": "1 at 2.63"}}], "the parts' distances from each other, from an antisite's lattice site": [3.53, 2.67, 2.64, 2.67, 4.4, 1.9], "other atoms far off any site, with that distance": [["Si", 1.87], ["Ti", 0.98], ["Si", 0.93], ["Si", 0.84]]}}, {"form": 23, "energy, eV": {"r²SCAN": 2.04, "PBEsol": 2.09, "RPBE": 1.94}, "in r²SCAN": {"parts": [{"part": "Ti vacancy", "site's depth under the top": 0.2}, {"part": "Ti vacancy", "site's depth under the top": 0.2}, {"part": "Ti on Si's site", "site's depth under the top": 0.1, "moment": 0.74}, {"part": "Si adatom", "height over the top": 0.25, "straight beneath": "no atom", "neighbours": {"Si": "2 at 2.35, 1 at 2.44", "Ti": "1 at 2.61"}}], "the parts' distances from each other, from an antisite's lattice site": [3.53, 2.67, 2.66, 2.67, 4.44, 1.93], "other atoms far off any site, with that distance": [["Si", 1.04], ["Ti", 0.93], ["Si", 0.88]]}}, {"form": 24, "energy, eV": {"r²SCAN": 2.23, "PBEsol": 2.43, "RPBE": 2.05}, "in r²SCAN": {"parts": [{"part": "Ti vacancy", "site's depth under the top": 0.2}, {"part": "Ti vacancy", "site's depth under the top": 0.2}, {"part": "Ti on Si's site", "site's depth under the top": 0.1}, {"part": "Si adatom", "height over the top": 0.22, "straight beneath": "no atom", "neighbours": {"Si": "1 at 2.32, 1 at 2.36, 1 at 2.41", "Ti": "1 at 2.58, 1 at 2.95"}}], "the parts' distances from each other, from an antisite's lattice site": [3.53, 2.67, 2.72, 2.67, 4.61, 2.11], "other atoms far off any site, with that distance": [["Si", 1.84], ["Si", 1.02], ["Ti", 0.95], ["Si", 0.88]]}}], "hops, with energies likewise": [{"hop": 1, "from form": 2, "to form": 4, "moves": ["Si goes 1.8 Å, from Si's site to off the sites"], "saddle, eV": {"r²SCAN": 0.53, "PBEsol": 0.58, "RPBE": 0.49}}, {"hop": 2, "from form": 3, "to form": 5, "moves": ["Si goes 1.77 Å, from Si's site to off the sites"], "saddle, eV": {"r²SCAN": 0.64, "PBEsol": 0.59, "RPBE": 0.57}}, {"hop": 3, "from form": 7, "to form": 3, "moves": ["Si goes 1.77 Å, from Si's site to off the sites"], "saddle, eV": {"r²SCAN": 0.7, "PBEsol": 0.44, "RPBE": 0.6}}, {"hop": 4, "from form": 3, "to form": 9, "moves": ["Si goes 2.09 Å, from Si's site to off the sites"], "saddle, eV": {"r²SCAN": 0.79, "PBEsol": 0.74, "RPBE": 0.71}}, {"hop": 5, "from form": 5, "to form": 12, "moves": ["Si goes 2.1 Å, from Si's site to off the sites"], "saddle, eV": {"r²SCAN": 0.84, "PBEsol": 0.96, "RPBE": 0.77}}, {"hop": 6, "from form": 9, "to form": 8, "moves": ["Si goes 1.91 Å, from off the sites to Si's site"], "saddle, eV": {"r²SCAN": 0.87, "PBEsol": 0.77, "RPBE": 0.79}}, {"hop": 7, "from form": 12, "to form": 6, "moves": ["Si goes 1.91 Å, from off the sites to Si's site"], "saddle, eV": {"r²SCAN": 0.91, "PBEsol": 1.02, "RPBE": 0.84}}, {"hop": 8, "from form": 11, "to form": 7, "moves": ["Si goes 1.71 Å, from off the sites to Si's site"], "saddle, eV": {"r²SCAN": 0.84, "PBEsol": 0.64, "RPBE": 0.75}}, {"hop": 9, "from form": 4, "to form": 3, "moves": ["Si goes 2.16 Å, from off the sites to Si's site", "Si goes 1.02 Å, from off the sites to Si's site"], "saddle, eV": {"r²SCAN": 0.92, "PBEsol": 0.84, "RPBE": 0.83}}, {"hop": 10, "from form": 11, "to form": 1, "moves": ["Si goes 2.14 Å, from off the sites to Si's site", "Si goes 2.08 Å, from Si's site to off the sites"], "saddle, eV": {"r²SCAN": 1.26, "PBEsol": 1.16, "RPBE": 1.15}}, {"hop": 11, "from form": 10, "to form": 11, "moves": ["Si goes 2.16 Å, from off the sites to Si's site", "Si goes 0.93 Å, from off the sites to Si's site"], "saddle, eV": {"r²SCAN": 1.29, "PBEsol": 1.16, "RPBE": 1.16}}, {"hop": 12, "from form": 1, "to form": 7, "moves": ["Si goes 3.34 Å, from Si's site to Si's site", "Si goes 3.21 Å, from Si's site to Si's site", "Si goes 2.09 Å, from off the sites to Si's site"], "saddle, eV": {"r²SCAN": 1.37, "PBEsol": 1.32, "RPBE": 1.25}}, {"hop": 13, "from form": 16, "to form": 15, "moves": ["Si goes 1.83 Å, from Si's site to off the sites"], "saddle, eV": {"r²SCAN": 1.45, "PBEsol": 1.48, "RPBE": 1.37}}, {"hop": 14, "from form": 15, "to form": 13, "moves": ["Si goes 1.86 Å, from off the sites to Si's site"], "saddle, eV": {"r²SCAN": 1.42, "PBEsol": 1.51, "RPBE": 1.38}}, {"hop": 15, "from form": 16, "to form": 14, "moves": ["Si goes 1.44 Å, from Ti's site to off the sites"], "saddle, eV": {"r²SCAN": 1.49, "PBEsol": 1.5, "RPBE": 1.4}, "note": "To within 0.15 Å, its saddle is also that of hop 16, and they share its rate in the diffusion."}, {"hop": 16, "from form": 14, "to form": 13, "moves": ["Si goes 1.42 Å, from off the sites to Ti's site"], "saddle, eV": {"r²SCAN": 1.49, "PBEsol": 1.5, "RPBE": 1.4}, "note": "To within 0.15 Å, its saddle is also that of hop 15, and they share its rate in the diffusion."}, {"hop": 17, "from form": 18, "to form": 11, "moves": ["Ti goes 1.99 Å, from off the sites to Ti's site"], "saddle, eV": {"r²SCAN": 2.06, "PBEsol": 1.97, "RPBE": 1.91}}, {"hop": 18, "from form": 19, "to form": 20, "moves": ["Si goes 1.75 Å, from off the sites to Si's site"], "saddle, eV": {"r²SCAN": 2.19, "PBEsol": 2.2, "RPBE": 2.03}}, {"hop": 19, "from form": 23, "to form": 2, "moves": ["Ti goes 1.98 Å, from off the sites to Ti's site"], "saddle, eV": {"r²SCAN": 2.16, "PBEsol": 2.18, "RPBE": 2.07}}, {"hop": 20, "from form": 23, "to form": 13, "moves": ["Si goes 2.9 Å, from off the sites to Ti's site", "Ti goes 1.57 Å"], "saddle, eV": {"r²SCAN": 2.21, "PBEsol": 2.23, "RPBE": 2.09}, "r²SCAN Vineyard prefactor from form 1, THz": 4300.0}, {"hop": 21, "from form": 20, "to form": 17, "moves": ["Si goes 1.94 Å"], "saddle, eV": {"r²SCAN": 2.24, "PBEsol": 2.19, "RPBE": 2.05}}, {"hop": 22, "from form": 17, "to form": 21, "moves": ["Ti goes 2.03 Å"], "saddle, eV": {"r²SCAN": 2.26, "PBEsol": 2.33, "RPBE": 2.1}}, {"hop": 23, "from form": 21, "to form": 10, "moves": ["Ti goes 2.39 Å, from off the sites to Ti's site"], "saddle, eV": {"r²SCAN": 2.29, "PBEsol": 2.32, "RPBE": 2.14}, "r²SCAN Vineyard prefactor from form 1, THz": 1000.0}, {"hop": 24, "from form": 22, "to form": 24, "moves": ["Si goes 1.64 Å"], "saddle, eV": {"r²SCAN": 2.39, "PBEsol": 2.51, "RPBE": 2.23}, "r²SCAN Vineyard prefactor from form 1, THz": 3400.0}, {"hop": 25, "from form": 24, "to form": 19, "moves": ["Ti goes 1.89 Å"], "saddle, eV": {"r²SCAN": 2.37, "PBEsol": 2.53, "RPBE": 2.25}, "r²SCAN Vineyard prefactor from form 1, THz": 5100.0}, {"hop": 26, "from form": 8, "to form": 13, "moves": ["Ti goes 3.95 Å, from Ti's site to off the sites", "Si goes 2.61 Å, from Si's site to Ti's site", "Si goes 0.68 Å"], "saddle, eV": {"r²SCAN": 2.36, "PBEsol": 2.46, "RPBE": 2.23}, "r²SCAN Vineyard prefactor from form 1, THz": 400.0}, {"hop": 27, "from form": 6, "to form": 22, "moves": ["Ti goes 2.49 Å, from Ti's site to off the sites"], "saddle, eV": {"r²SCAN": 2.41, "PBEsol": 2.66, "RPBE": 2.3}, "r²SCAN Vineyard prefactor from form 1, THz": 510.0}], "directions": {"along [100]": {"the hops in one period of r²SCAN's route, each in some orientation and sense": [26, 20, 19, 1, 9, 4, 6], "limiting hop": {"r²SCAN": 26, "PBEsol": 26, "RPBE": 26}, "migration barrier, eV": {"r²SCAN": 2.36, "PBEsol": 2.46, "RPBE": 2.23, "spread": "0.23 eV, or 10% of their mean size"}, "form 1 isn't on this route, whose barrier from its own lowest form is, in eV": {"r²SCAN": 1.95, "PBEsol": 2.08, "RPBE": 1.85}, "each method's limiting saddle over the plain Ti vacancy on (001), eV": {"r²SCAN": 1.92, "PBEsol": 2.08, "RPBE": 1.84}, "activation energy, with its formation, eV": {"PBEsol": 2.93}, "rates": {"r²SCAN unstable mode, i THz": 2.2, "r²SCAN Vineyard prefactor from form 1, in the fixed cell, THz": 400.0, "log10 of the passages over one such saddle each way, per second, over the number of defects in the lowest form": {"100 °C": {"r²SCAN": -17.3, "PBEsol": -18.6, "RPBE": -15.5, "spread": 3.1}, "300 °C": {"r²SCAN": -6.1, "PBEsol": -7.0, "RPBE": -5.0, "spread": 2.0}, "400 °C": {"r²SCAN": -3.1, "PBEsol": -3.8, "RPBE": -2.1, "spread": 1.7}}}, "log10 of the defect's own diffusion coefficient at 300 °C, in cm²/s": {"r²SCAN": -20.9, "PBEsol": -21.9, "RPBE": -19.8}, "log10 of δD, in cm³/s": {"100 °C": {"PBEsol": -47.6, "spread": 0.0}, "300 °C": {"PBEsol": -33.8, "spread": 0.0}, "400 °C": {"PBEsol": -29.9, "spread": 0.0}}, "limiting saddle, in r²SCAN": {"moving atoms": [{"element": "Ti", "off the straight line": 0.17, "neighbours": {"Si": "1 at 2.42, 1 at 2.54, 1 at 2.62, 1 at 2.65, 1 at 2.70"}, "Bader charge": 1.25, "moment": 0.98}, {"element": "Si", "off the straight line": 0.5, "neighbours": {"Si": "1 at 2.34, 1 at 2.53", "Ti": "1 at 2.62, 1 at 2.65"}, "Bader charge": -0.33}, {"element": "Si", "off the straight line": 0.05, "neighbours": {"Si": "1 at 2.42, 1 at 2.46, 1 at 2.89", "Ti": "1 at 2.59, 1 at 2.68"}, "Bader charge": -0.31}], "structure": {"elements, in order": "Si72Ti36Si72Ti35", "positions": [[-5.2904, 14.3023, 6.5], [-3.5269, 16.8885, 6.5], [-3.5269, 19.4827, 8.2826], [-5.2904, 16.8964, 8.2826], [-5.2904, 14.3023, 10.0652], [-3.5269, 16.8885, 10.0652], [-3.5269, 7.5453, 6.5], [-1.7635, 10.1315, 6.5], [-1.7635, 12.7257, 8.2826], [-3.5269, 10.1394, 8.2826], [-3.5269, 7.5453, 10.0652], [-1.7635, 10.1315, 10.0652], [-1.7635, 14.3023, 6.5], [0.0, 16.8885, 6.5], [0.0, 19.4827, 8.2826], [-1.7635, 16.8964, 8.2826], [-1.7635, 14.3023, 10.0652], [0.0, 16.8885, 10.0652], [0.0, 21.0593, 6.5], [1.7635, 23.6455, 6.5], [-8.8173, 12.7257, 8.2826], [0.0, 23.6534, 8.2826], [0.0, 21.0593, 10.0652], [1.7635, 23.6455, 10.0652], [0.0, 7.5453, 6.5], [1.7635, 10.1315, 6.5], [1.7635, 12.7257, 8.2826], [0.0, 10.1394, 8.2826], [0.0, 7.5453, 10.0652], [1.7635, 10.1315, 10.0652], [1.7635, 14.3023, 6.5], [3.5269, 16.8885, 6.5], [3.5269, 19.4827, 8.2826], [1.7635, 16.8964, 8.2826], [1.7635, 14.3023, 10.0652], [3.5269, 16.8885, 10.0652], [3.5269, 21.0593, 6.5], [-5.2904, 10.1315, 6.5], [-5.2904, 12.7257, 8.2826], [-7.0539, 10.1394, 8.2826], [3.5269, 21.0593, 10.0652], [-5.2904, 10.1315, 10.0652], [-8.8173, 14.3023, 6.5], [-7.0539, 16.8885, 6.5], [3.5269, 5.9687, 8.2826], [1.7635, 3.3824, 8.2826], [-8.8173, 14.3023, 10.0652], [-7.0539, 16.8885, 10.0652], [3.5269, 7.5453, 6.5], [5.2904, 10.1315, 6.5], [5.2904, 12.7257, 8.2826], [3.5269, 10.1394, 8.2826], [3.5269, 7.5453, 10.0652], [5.2904, 10.1315, 10.0652], [5.2904, 14.3023, 6.5], [7.0539, 16.8885, 6.5], [-3.5269, 5.9687, 8.2826], [5.2904, 16.8964, 8.2826], [5.2904, 14.3023, 10.0652], [7.0539, 16.8885, 10.0652], [-3.5269, 21.0593, 6.5], [-1.7635, 23.6455, 6.5], [8.8173, 12.7257, 8.2826], [7.0539, 10.1394, 8.2826], [-3.5269, 21.0593, 10.0652], [-1.7635, 23.6455, 10.0652], [8.8173, 14.3023, 6.5], [0.0, 3.3745, 6.5], [0.0, 5.9687, 8.2826], [-1.7635, 3.3824, 8.2826], [8.8173, 14.3023, 10.0652], [0.0, 3.3745, 10.0652], [-5.2904, 18.8766, 6.5], [-3.5269, 14.9083, 8.2826], [-5.2904, 18.8766, 10.0652], [-3.5269, 12.1196, 6.5], [-1.7635, 8.1513, 8.2826], [-3.5269, 12.1196, 10.0652], [-1.7635, 18.8766, 6.5], [0.0, 14.9083, 8.2826], [-1.7635, 18.8766, 10.0652], [0.0, 25.6336, 6.5], [1.7635, 21.6653, 8.2826], [0.0, 25.6336, 10.0652], [0.0, 12.1196, 6.5], [1.7635, 8.1513, 8.2826], [0.0, 12.1196, 10.0652], [1.7635, 18.8766, 6.5], [3.5269, 14.9083, 8.2826], [1.7635, 18.8766, 10.0652], [-7.0539, 12.1196, 6.5], [-5.2904, 8.1513, 8.2826], [-7.0539, 12.1196, 10.0652], [1.7635, 5.3626, 6.5], [-7.0539, 14.9083, 8.2826], [1.7635, 5.3626, 10.0652], [3.5269, 12.1196, 6.5], [5.2904, 8.1513, 8.2826], [3.5269, 12.1196, 10.0652], [5.2904, 18.8766, 6.5], [7.0539, 14.9083, 8.2826], [5.2904, 18.8766, 10.0652], [7.0539, 12.1196, 6.5], [-1.7635, 21.6653, 8.2826], [7.0539, 12.1196, 10.0652], [-1.7635, 5.3626, 6.5], [0.0, 1.3943, 8.2826], [-1.7635, 5.3626, 10.0652], [-3.5317, 19.4637, 11.8352], [-5.2947, 16.9104, 11.8529], [-5.3021, 14.2804, 13.6143], [-3.5199, 16.9128, 13.6862], [-3.5531, 19.6427, 15.5067], [-5.2728, 16.9311, 15.3845], [-1.7763, 12.7137, 11.8597], [-3.5458, 10.1565, 11.8625], [-3.6763, 7.7194, 13.675], [-1.7824, 10.1368, 13.6788], [-1.7898, 12.9221, 15.5312], [-3.5008, 10.0427, 15.3809], [0.0055, 19.5456, 11.8942], [-1.7676, 16.914, 11.8533], [-1.7757, 14.2809, 13.6237], [-0.0061, 16.9196, 13.6902], [-0.0937, 19.6402, 15.6077], [-1.7619, 16.9332, 15.3933], [-8.8037, 12.7206, 11.8704], [0.0039, 23.6607, 11.8861], [0.1038, 21.0675, 13.7953], [1.8028, 23.646, 13.5362], [-8.8051, 13.1259, 15.6743], [-0.9721, 24.1639, 15.7714], [1.7587, 12.7273, 11.8563], [-0.0061, 10.1569, 11.8561], [-0.0213, 7.5267, 13.6234], [1.749, 10.1457, 13.7041], [1.7397, 12.9233, 15.5297], [-0.0163, 10.1196, 15.386], [3.5275, 19.4943, 11.8755], [1.7644, 16.9236, 11.8699], [1.7531, 14.2966, 13.6278], [3.5161, 16.9267, 13.7445], [1.7261, 16.8901, 15.4033], [-5.3004, 12.6911, 11.8631], [-6.9904, 10.1744, 11.8592], [3.7877, 21.0536, 13.6382], [-5.4577, 9.8973, 13.9019], [-5.2985, 12.9726, 15.5479], [3.5204, 5.9684, 11.8451], [1.7619, 3.4015, 11.8576], [-8.8187, 14.3095, 13.6329], [-7.0479, 16.9339, 13.6898], [3.5114, 6.1482, 15.515], [1.7714, 3.4272, 15.3878], [5.2846, 12.7266, 11.8552], [3.5092, 10.1565, 11.8517], [3.5134, 7.5348, 13.6202], [5.248, 10.1421, 13.6549], [5.2912, 12.8867, 15.5304], [3.5234, 10.1286, 15.3946], [-3.5155, 6.0388, 11.8786], [5.2969, 16.8999, 11.8522], [5.2905, 14.2862, 13.6364], [7.0596, 16.8987, 13.7206], [-3.6903, 6.3378, 15.5722], [5.2942, 16.8385, 15.3858], [8.8201, 12.7126, 11.8577], [7.0307, 10.1548, 11.8466], [-3.5407, 21.0219, 13.6087], [-1.798, 23.6136, 13.6022], [8.8703, 12.959, 15.6551], [6.949, 10.1425, 15.3857], [-0.0135, 5.9638, 11.8516], [-1.7675, 3.402, 11.8652], [8.8344, 14.2454, 13.6502], [-0.0058, 3.4171, 13.6887], [-0.0196, 6.1354, 15.5178], [-1.7544, 3.3909, 15.3994], [-6.2001, 6.6465, 15.714], [-9.1523, 10.8341, 15.7574], [-3.534, 14.894, 11.849], [-5.2956, 18.9266, 13.6412], [-3.536, 14.9051, 15.3141], [-1.7735, 8.1433, 11.8464], [-3.5621, 12.1268, 13.6966], [-1.7756, 8.1179, 15.3194], [-0.0043, 14.8995, 11.8464], [-1.7797, 18.9172, 13.6145], [-0.0213, 14.8951, 15.3187], [1.8028, 21.6514, 11.8907], [0.0205, 25.6636, 13.6761], [3.1365, 22.4909, 15.4745], [1.7502, 8.1475, 11.8453], [-0.0119, 12.1613, 13.6633], [1.7425, 8.1223, 15.3181], [3.5252, 14.9062, 11.8534], [1.7432, 18.9137, 13.6744], [3.5167, 14.8735, 15.3334], [-5.2641, 8.1449, 11.7422], [-7.0615, 12.1432, 13.6968], [-7.0555, 14.9069, 11.8486], [1.7568, 5.4142, 13.6412], [-7.026, 14.9466, 15.3235], [5.2828, 8.1496, 11.8404], [3.5155, 12.1584, 13.6668], [5.2797, 8.1319, 15.3045], [7.0568, 14.8929, 11.8524], [5.3282, 18.9013, 13.6204], [7.0595, 14.8651, 15.3351], [-1.7444, 21.6525, 11.8667], [7.0314, 12.1514, 13.6558], [-1.8611, 21.6326, 15.3501], [-0.0006, 1.3907, 11.8535], [-1.804, 5.4087, 13.6707], [-0.0033, 1.4482, 15.3305]]}}}, "across [100]": "The search found no route that advances without end."}, "in a cell of 90 sites, which isn't used": {"effective formation energy, eV": {"r²SCAN": 0.4, "PBEsol": 0.79, "RPBE": 0.41}, "migration barrier, eV": {"along [100]": {"r²SCAN": 2.01, "PBEsol": 2.05, "RPBE": 1.86}}}, "in a cell of 144 sites, which isn't used": {"effective formation energy, eV": {"r²SCAN": 0.13, "PBEsol": 0.47, "RPBE": 0.13}, "migration barrier, eV": {"along [100]": {"r²SCAN": 2.35, "PBEsol": 2.62, "RPBE": 2.25}}}, "for reference, copper's vacancy on (111), calculated alike": {"migration barrier, eV": {"r²SCAN": 0.74, "PBEsol": 0.75, "RPBE": 0.63}, "activation energy, with its formation, eV": {"r²SCAN": 1.61, "PBEsol": 1.68, "RPBE": 1.35}}, "doubts": ["In r²SCAN the Ti vacancy on (001) forms for under 0.15 eV, so in equilibrium this face wouldn't stay as it was cut.", "Some of these results are doubtful; see the notes after them."], "notes_on_the_results": {"doubts": ["On the potential it also had a lower form that was too wide, deep or tangled to be followed.", "The search found other magnetic states, lower by up to 0.09 eV in r²SCAN and 0.03 eV in RPBE. Their energies are used, but their structures weren't relaxed again. r²SCAN tends to overstate metals' magnetism.", "In r²SCAN the Si adatom on (001) forms for under 0.15 eV, so in equilibrium this face wouldn't stay as it was cut."]}, "run_times": ["r²SCAN relaxation of the crystal, and its stresses in each functional, in the DFT code (6 atoms): 96 s on 16 vCPUs (AMD EPYC).", "r²SCAN relaxation of the clean face in the DFT code (18 atoms): 13 s on 16 vCPUs (AMD EPYC).", "r²SCAN relaxation, 59 runs (89 to 216 atoms): 9 to 23 s each on one H100.", "r²SCAN single point, with a search for lower electronic states, in the DFT code, 80 runs (90 to 216 atoms): 19 to 80 s each on one H100.", "PBEsol single point, with a search for lower electronic states, in the DFT code, 19 runs (89 to 90 atoms): 111 to 436 s each on 16 vCPUs (AMD EPYC, Intel Xeon).", "RPBE single point, with a search for lower electronic states, in the DFT code, 19 runs (89 to 90 atoms): 115 to 395 s each on 16 vCPUs (AMD EPYC, Intel Xeon).", "r²SCAN vibrations in the DFT code (90 atoms): 1,109 s on 16 vCPUs (Intel Xeon).", "search for forms and paths on a learned potential, 4 runs (89 to 215 atoms): 4,267 to 6,290 s each on 16 vCPUs (AMD EPYC, Intel Xeon).", "r²SCAN single points on proposed structures in the DFT code, 8 runs (89 atoms): 91 to 317 s each on 16 vCPUs (AMD EPYC, Intel Xeon).", "r²SCAN relaxation, 7 runs (89 atoms): 47 to 117 s each on 16 vCPUs (AMD EPYC, Intel Xeon).", "r²SCAN climbing-image elastic band in the DFT code, 7 runs (89 atoms): 544 to 2,130 s each on 16 vCPUs (Intel Xeon).", "r²SCAN climbing-image elastic band in the DFT code, 54 runs (89 to 215 atoms): 28 to 151 s each on one H100.", "r²SCAN single point, with a search for lower electronic states, in the DFT code, 19 runs (89 to 144 atoms): 194 to 1,936 s each on 16 vCPUs (AMD EPYC, Intel Xeon).", "r²SCAN vibrations, for some of the atoms, in the DFT code, 44 runs (89 to 215 atoms): 79 to 299 s each on one H100.", "PBEsol single point, with a search for lower electronic states, in the DFT code, 80 runs (143 to 216 atoms): 15 to 43 s each on one H100.", "RPBE single point, with a search for lower electronic states, in the DFT code, 80 runs (143 to 216 atoms): 17 to 58 s each on one H100.", "r²SCAN vibrations in the DFT code, 2 runs (144 to 216 atoms): 59 to 115 s each on one H100.", "r²SCAN single points on proposed structures in the DFT code, 14 runs (143 to 215 atoms): 11 to 37 s each on one H100."]}